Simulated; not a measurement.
{"formula": "ZrIrPdCu", "space_group": "Pmmm", "property": "orbital make-up of the electronic states", "method": {"name": "r²SCAN, with Löwdin's projections of the states", "program": "our DFT code", "known_error": "In our tests on 61 crystals, our DFT code and VASP agreed within 0.05 eV on a centre and 1 point on a share nine times in ten, but another choice of orbitals often changes a share by 10 to 60% of itself, and typically moves a centre by 0.1 eV, or by 0.3 for an early metal's d and 0.7 for a metal's p."}, "notes": ["Our DFT code projects the states on free atoms' orbitals, made orthogonal by Löwdin's method, and our own script averages over energy, so counts and shares are approximate.", "A shell's centre is the mean energy of the middle 80% of its filled states, over all its element's atoms, and its marks are the means around their 10% and 90% points. Its count includes its share of the bonds, so a formally empty shell has one too.", "Energies are from the Fermi level, and states are counted down to −12 eV, or −17 for Zr 4d. A shell may have gaps between its marks, so its centre is a mean and needn't be a level. Weight in a distant band can pull a mark far out, and the centre too.", "Densities of states are of both spins, and are converged to about 5%, except beside narrow peaks and in dips. Those at the Fermi level are averaged over about 0.1 eV, so beside a steep edge they take in its tail.", "The rest of the states lies in shells that aren't named, such as most elements' outer s, or in no orbital, as between the atoms. Most metals' empty p shells aren't projected on, so their neighbours' counts and shares take in part of that weight.", "These states are calculated without spin–orbit coupling, which would split Ir 5d."], "structure": {"cell": {"a": 3.701, "b": 3.949, "c": 4.164}, "sites": [["Zr", "1a", 0, 0, 0], ["Ir", "1f", 0.5, 0.5, 0], ["Pd", "1d", 0.5, 0, 0.5], ["Cu", "1g", 0, 0.5, 0.5]], "relaxed_in": "r²SCAN", "starting_structure": "a calculated one from the Alexandria database"}, "values": {"filled_shells": {"Zr 4d": {"electrons_per_atom": 3.0, "centre_eV": -3.93, "lower_mark_eV": -6.0, "upper_mark_eV": -1.4}, "Ir 5d": {"electrons_per_atom": 8.1, "centre_eV": -3.37, "lower_mark_eV": -5.5, "upper_mark_eV": -1.6}, "Pd 4d": {"electrons_per_atom": 9.2, "centre_eV": -4.18, "lower_mark_eV": -5.7, "upper_mark_eV": -2.2}, "Cu 3d": {"electrons_per_atom": 9.7, "centre_eV": -3.48, "lower_mark_eV": -4.9, "upper_mark_eV": -2.3}}, "states_at_the_fermi_level_per_eV_per_atom": 0.19, "mean_states_per_eV_per_atom_in_ranges_from_the_fermi_level": {"−1.5 to 0 eV": 0.32, "−0.3 to 0 eV": 0.11, "0 to 0.3 eV": 0.35, "0 to 1.5 eV": 0.79}, "shares_at_the_fermi_level_percent": {"Zr 4d": 42, "Ir 5d": 13, "Cu 3d": 11, "Pd 4d": 6, "the rest": 28}, "states_at_the_fermi_level_per_eV_per_atom_of_its_element": {"Zr 4d": 0.33, "Ir 5d": 0.097, "Pd 4d": 0.045, "Cu 3d": 0.086}}, "ground_state": {"method": "r²SCAN", "program": "our DFT code", "energy_above_hull_meV_per_atom": 43, "magnetic_order": "none"}, "notes_on_the_results": {"notes": ["Within 1.5 eV of the Fermi level the density of states, per eV and atom and averaged over about 0.1 eV, is highest (1.12) at the lower end of that range. Within 1.5 eV of the Fermi level it is lowest (0.079) at −0.30 eV."]}, "run_times": {"this_property": ["Our DFT code, r²SCAN single point with density of states (4 atoms, 810 k-points, 4,896-point k-mesh for the density of states): 35 s on 4 vCPUs (AMD EPYC)."]}}